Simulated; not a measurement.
{"formula": "Bi2Ga2Al2O9", "space_group": "Pbam", "property": "orbital make-up of the electronic states", "method": {"name": "r²SCAN, with Löwdin's projections of the states", "program": "our DFT code", "known_error": "In our tests on 61 crystals, our DFT code and VASP agreed within 0.05 eV on a centre and 1 point on a share nine times in ten, but another choice of orbitals often changes a share by 10 to 60% of itself, and typically moves a centre by 0.1 eV, or by 0.3 for an early metal's d and 0.7 for a metal's p."}, "notes": ["Our DFT code projects the states on free atoms' orbitals, made orthogonal by Löwdin's method, and our own script averages over energy, so counts and shares are approximate.", "A shell's centre is the mean energy of the middle 80% of its filled states, over all its element's atoms, and its marks are the means around their 10% and 90% points. Its count includes its share of the bonds, so a formally empty shell has one too.", "What a shell has below the lowest energy that is counted, as in the 2s bands of N, O and F, is left out, so its count can be short.", "Energies are from the valence-band top, and states are counted down to −12 eV, or −17 for Bi 6s and Ga 4s. A shell may have gaps between its marks, so its centre is a mean and needn't be a level. Weight in a distant band can pull a mark far out, and the centre too.", "The shares of the highest filled and the lowest empty state are means over any states that are degenerate with them. Those within 0.3 eV can differ, since a flatter band nearby can outweigh that state.", "The rest of the states lies in shells that aren't named, such as most elements' outer s, or in no orbital, as between the atoms.", "These states are calculated without spin–orbit coupling, which would split Bi 6p.", "The remaining notes are on the crystal's structure and ground state.", "With spin–orbit coupling a gap in r²SCAN is usually too narrow, so it needn't be nearer the real one than the gap without."], "caution": "The crystal's structure or ground state is in some doubt; see the notes after the results.", "structure": {"cell": {"a": 7.866, "b": 8.198, "c": 5.763}, "sites": [["Bi", "4g", 0.1695, 0.3347, 0], ["Ga", "4h", 0.1527, 0.6648, 0.5], ["Al", "4e", 0, 0, 0.2578], ["O", "2d", 0, 0.5, 0.5], ["O", "4g", 0.1407, 0.0715, 0], ["O", "4h", 0.1284, 0.0893, 0.5], ["O", "8i", 0.1294, 0.8001, 0.2438]], "relaxed_in": "r²SCAN", "starting_structure": "a calculated one from the Materials Project"}, "values": {"filled_shells": {"Bi 6s": {"electrons_per_atom": 1.7, "centre_eV": -7.96, "lower_mark_eV": -9.7, "upper_mark_eV": -1.1}, "Bi 6p": {"electrons_per_atom": 1.4, "centre_eV": -3.21, "lower_mark_eV": -5.1, "upper_mark_eV": -1.0}, "Ga 4s": {"electrons_per_atom": 0.5, "centre_eV": -5.76, "lower_mark_eV": -7.0, "upper_mark_eV": -3.5}, "Ga 4p": {"electrons_per_atom": 0.8, "centre_eV": -3.44, "lower_mark_eV": -5.6, "upper_mark_eV": -1.5}, "Al 3p": {"electrons_per_atom": 0.6, "centre_eV": -3.66, "lower_mark_eV": -5.4, "upper_mark_eV": -1.9}, "O 2p": {"electrons_per_atom": 5.0, "centre_eV": -2.43, "lower_mark_eV": -5.4, "upper_mark_eV": -0.6}}, "shares_within_0.3_eV_of_the_valence_band_top_percent": {"O 2p": 84, "Bi 6s": 8, "Bi 6p": 5, "the rest": 2}, "shares_within_0.3_eV_of_the_conduction_band_bottom_percent": {"Bi 6p": 60, "O 2p": 15, "Ga 4s": 4, "Ga 4p": 3, "Al 3p": 3, "the rest": 14}, "shares_of_the_highest_filled_state_percent": {"O 2p": 82, "Bi 6s": 11, "Bi 6p": 5, "the rest": 1}, "shares_of_the_lowest_empty_state_percent": {"Bi 6p": 61, "O 2p": 13, "Ga 4s": 5, "Ga 4p": 3, "Al 3p": 3, "the rest": 15}}, "ground_state": {"method": "r²SCAN", "program": "our DFT code", "energy_above_hull_meV_per_atom": 0, "magnetic_order": "none"}, "notes_on_the_results": {"notes": ["The remaining notes are on the crystal's structure and ground state.", "Learned potentials relaxed some other structures of this formula and put them higher, and DFT didn't calculate them, so one may still be lower.", "Without spin–orbit coupling, a wide gap in r²SCAN of an oxide of Bi is typically within about 10% of the measured edge of absorption."]}, "run_times": {"this_property": ["Our DFT code, r²SCAN single point with density of states (30 atoms, 60 k-points, 490-point k-mesh for the density of states): 41 s on 16 vCPUs (AMD EPYC)."]}}